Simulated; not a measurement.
{"formula": "CaLaIn6", "space_group": "P4/mmm", "property": "electric field gradients and quadrupole couplings", "method": {"name": "r²SCAN", "program": "dft", "known_error": "In our tests on 74 crystals, 83 quadrupole couplings of various elements lay typically 10% from the measured ones, and within 25% four times in five, though small ones can be far off."}, "notes": ["The gradients are for atoms at rest. Vzz is the tensor's principal value of largest size. A coupling is the size of eQVzz/h, for the isotope's tabulated quadrupole moment Q (Stone, IAEA, INDC(NDS)-0833, 2021). A site's number counts its element's sites in the structure's order.", "Spin–orbit coupling is left out, which can move the gradients at and beside In. In our tests it moved some heavy elements' by next to nothing, and Bi's in Bi₂Se₃ by over half."], "caution": "Some of these results are doubtful; see the notes after them.", "values": {"sites": {"Ca": {"Vzz_1e21_V_per_m2": -0.18, "asymmetry": 0.0, "isotope": "43Ca", "quadrupole_coupling_size_MHz": 0.178, "highest_NQR_line_MHz": 0.038}, "La": {"Vzz_1e21_V_per_m2": 0.84, "asymmetry": 0.0, "isotope": "139La", "quadrupole_coupling_size_MHz": 4.21, "highest_NQR_line_MHz": 0.902}, "In1": {"Vzz_1e21_V_per_m2": 6.3, "asymmetry": 0.0, "Vzz_axis": "along c", "isotope": "115In", "quadrupole_coupling_size_MHz": 118, "highest_NQR_line_MHz": 19.6}, "In2": {"Vzz_1e21_V_per_m2": 11.0, "asymmetry": 0.0, "Vzz_axis": "along c", "isotope": "115In", "quadrupole_coupling_size_MHz": 205, "highest_NQR_line_MHz": 34.1}, "In3": {"Vzz_1e21_V_per_m2": 9.0, "asymmetry": 0.0, "Vzz_axis": "at right angles to c", "isotope": "115In", "quadrupole_coupling_size_MHz": 168, "highest_NQR_line_MHz": 28.0}}}, "structure": {"cell": {"a": 4.735, "c": 9.415}, "sites": [["Ca", "1a", 0, 0, 0], ["La", "1b", 0, 0, 0.5], ["In", "1c", 0.5, 0.5, 0], ["In", "1d", 0.5, 0.5, 0.5], ["In", "4i", 0, 0.5, 0.2436]], "relaxed_in": "r²SCAN", "starting_structure": "a calculated one from the Alexandria database"}, "ground_state": {"method": "r²SCAN", "program": "dft", "energy_above_hull_meV_per_atom": 30, "magnetic_order": "none"}, "notes_on_the_results": {"notes": ["By Löwdin's projections, In1's p orbital along the axis of Vzz holds 0.58 electrons, and the two across it 0.71 each on average; In2's p orbital along the axis of Vzz holds 0.53 electrons, and the two across it 0.68 each on average; In3's p orbital along the axis of Vzz holds 0.55 electrons, and the two across it 0.70 each on average. These counts move charge from anions to cations, so they compare only between sites with like neighbours, and to about 0.03 electron. In our tests an imbalance of under 0.2 electron followed the gradient poorly.", "At Ca and La, a coarser mesh of k-points may change the gradient by up to a quarter, or by 0.04 × 10²¹ V/m² where it is small."]}, "run_times": {"this_property": ["r²SCAN single point with electric field gradients (8 atoms, 1,728 k-points): 14 s on 16 vCPUs (AMD EPYC).", "r²SCAN single point with electric field gradients (8 atoms, 968 k-points): 23 s on 4 vCPUs (AMD EPYC).", "r²SCAN single point (8 atoms, 432 k-points): 19 s on 4 vCPUs (AMD EPYC).", "Together these used 6.5 vCPU-minutes."]}}